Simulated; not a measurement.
{"formula": "Cu2HgSnSe3S", "space_group": "Cm", "property": "lattice thermal conductivity", "of": {"temperature_K": 600}, "method": {"name": "the phonons' Boltzmann equation with three-phonon, four-phonon and isotope scattering but none by electrons, and wave-like tunnelling between branches, on forces from r²SCAN", "program": "The DFT code, phono3py 4.13 and FourPhonon 1.3, with our own scripts for the force constants", "known_error": "In our tests near 300 K, some in PBEsol, crystals that were too anharmonic for this method or had imaginary modes came out at 0.3 to 4 times the measured value."}, "notes": ["Se and S are ordered here on sites with like surroundings, over which a real sample may mix them at random. The conductivity is the ordered model's. Scattering by disorder is left out, so the disordered alloy's may be several times lower, above all where it mixes unlike masses.", "In r²SCAN the crystal has no gap, or one of under 0.1 eV. Heat that electrons carry, which is most of a good metal's, is left out, and so is their scattering of phonons. In our test, InAs, InSb and black phosphorus, whose calculated gaps are under 0.1 eV, came within 13% of their measured conductivities. Cu, TiC and θ-TaN came within 15% of the lattice's part in published calculations that have that scattering, but W was 4 times as high. Al was about 2 to 3.5 times as high as published even without it. TiN, HfN, TaC and NbC, which were checked for their high values, were 4 to 9 times as high as published lattice parts.", "An element's sites are numbered in the order in which the structure lists them.", "The supercells' electrons are smeared by 0.2 eV, which weakens any anomaly that comes from the Fermi surface.", "Wavevectors q are in the reciprocal axes of the conventional cell.", "The values leave out spin–orbit coupling.", "The remaining notes are on the crystal's structure and ground state.", "r²SCAN puts Cu's and Ag's filled d levels too high, so such a compound's gap is typically 0.6 to 1.1 eV too narrow, and can close."], "caution": "Some of these results are doubtful; see the notes after them.", "values": {"conductivity_W_per_m_K": null}, "structure": {"cell": {"a": 8.185, "b": 8.199, "c": 6.979, "beta": 125.59}, "sites": [["Cu", "4b", 0, 0.2354, 0], ["Hg", "2a", 0.4898, 0, 0.4815], ["Sn", "2a", 0.9987, 0, 0.4839], ["Se", "2a", 0.611, 0, 0.1987], ["Se", "4b", 0.1371, 0.2431, 0.7715], ["S", "2a", 0.0982, 0, 0.2107]], "relaxed_in": "r²SCAN", "starting_structure": "a calculated one from the Open Quantum Materials Database"}, "ground_state": {"method": "r²SCAN", "program": "dft", "energy_above_hull_meV_per_atom": 11, "magnetic_order": "none"}, "notes_on_the_results": {"notes": ["The conductivity isn't settled, since in displacements as large as thermal motion's at 600 K the cubic forces are 34.7% of the harmonic ones, and we trust force constants of the lattice at rest only up to 30%. The fitted force constants give no imaginary phonon.", "Its phonons' widths are on average 12.7% of their frequencies, where we trust this perturbation theory only up to 8%. Without four-phonon scattering, whose calculated rates are unsure once they are so high, the mean width would be 7.0%. The solution itself came to 0.77 W/(m K), as a mean over directions. That and the figures below may be far off, and count as no values. In our tests, crystals that were too anharmonic mostly came out at 0.4 to 0.9 times their measured conductivities, but CuI at 4 times. The force constants were fitted to the forces in 178 randomly displaced supercells, without the long-range forces of Born charges, which need a gap.", "By direction, the solution came to 0.79 W/(m K) along a, 0.81 along b and 0.72 along c, and its principal values are 0.71, 0.80 and 0.81. The lowest lies 9° from the normal to a and b.", "The heat capacity is 1.72 MJ/(m³ K). In displacements as large as classical thermal motion's, the cubic forces are 35% of the harmonic ones. The strongest bonds set that figure, which says little of a loosely held atom. Over all the modes, most of which carry little heat, the phonons' widths are on average 12.7% of their frequencies, and would be 7.0% without four-phonon scattering. Four-phonon collisions make 39% of the scattering of those that carry the heat.", "Half of the heat is carried by phonons below 22 cm⁻¹, and nine tenths below 78, in a spectrum that reaches 312 and whose widest gap runs from 277 to 307. Half is carried by free paths of over 35 nm, in modes that hold 0.28% of the heat capacity. Half is carried by phonons that are faster than 1.8 km/s, and half by those that live longer than 16 ps. These medians follow whichever modes still carry the heat, so more scattering can raise them.", "By frequency, in steps of 10 cm⁻¹ from zero, the shares of the heat are 14, 30, 26, 5, 3, 5, 4, 4, 4 and 3%, with 2% above 100. By branch, counted from the lowest at each wavevector, the first 6 carry 34, 27, 14, 3, 3 and 3%, and the other 18 together 16%.", "These are the 8 modes with the largest shares of the heat on this mesh of 1,458 wavevectors, each with its number of equivalent wavevectors, its frequency, speed and lifetime, and their joint share: branch 1 at q = (1/9, 1/9, 0), ×4, 12 cm⁻¹, 2.0 km/s, 68 ps, 3.9%; branch 2 at q = (0, 1/9, 0), ×2, 10 cm⁻¹, 2.1 km/s, 100 ps, 3.5%; branch 1 at q = (1/9, 1/9, −1/9), ×4, 12 cm⁻¹, 2.0 km/s, 58 ps, 3.3%; branch 3 at q = (0, 0, 1/9), ×2, 23 cm⁻¹, 3.3 km/s, 29 ps, 3.0%; branch 1 at q = (1/9, 0, 0), ×2, 9 cm⁻¹, 1.8 km/s, 90 ps, 2.7%; branch 2 at q = (1/9, 0, 0), ×2, 9 cm⁻¹, 1.7 km/s, 90 ps, 2.4%; branch 2 at q = (1/9, 1/9, 0), ×4, 15 cm⁻¹, 2.0 km/s, 36 ps, 2.1%; branch 3 at q = (1/9, 0, 0), ×2, 22 cm⁻¹, 3.7 km/s, 17 ps, 2.1%. The modes nearest Γ also stand for the longer waves that the mesh misses, so their shares, and those of the lowest frequencies, depend on the mesh. The four-phonon rates are sampled at random, so the lifetime and share of a mode that is scattered mostly that way can be far off.", "It would be 61% higher without four-phonon scattering, the same with one isotope of each element, and the same by relaxation times, which treat every collision as resisting the flow. Tunnelling between modes gives 18% of it, or 0.14 W/(m K), which is left out of the shares of the heat above. Our own correction for the longest sound waves, which phono3py's mesh samples poorly, gives 14% of the conductivity. In grains of 100 nm, whose walls scatter every phonon, it is 0.58 W/(m K), or 75% as much. Of the heat in those grains, tunnelling aside, half is carried below 26 cm⁻¹ and nine tenths below 86, and the lowest three branches carry 65%. With the bulk crystal's tunnelling, the conductivity within such a grain is 0.61 W/(m K) along a, 0.61 along b and 0.54 along c. Tunnelling isn't calculated again for the mean values without four-phonon scattering, with one isotope of each element and in grains, but is held at 0.14 W/(m K).", "By the fitted force constants, the lowest optical mode at Γ is 37 cm⁻¹, moving the atoms mostly along a, with 51% of its kinetic energy on Hg, 25% on Cu and 24% on Se (21% on Se2); and the lowest mode of the waves that double the cell, at q = (0, 0, 1/2), is 28 cm⁻¹, moving the atoms mostly along a, with 69% of its kinetic energy on Hg and 14% on Se. Under 40 cm⁻¹ the fit can be off by tens of cm⁻¹, and can hide a weak instability.", "At 600 K its phonons are strongly damped. Heat then also shifts their frequencies, which is left out, and can change the value by a third or more.", "A separate calculation of its harmonic spectrum, by frozen waves, found no imaginary mode at its own wavevectors."]}, "run_times": {"this_property": ["Drawing of randomly displaced supercells: 1 s on 4 vCPUs (Intel Xeon).", "r²SCAN single point, 182 runs: from 19 s (24 atoms, 32 k-points) to 87 s (40 atoms, 60 k-points) on 16 vCPUs, summing to 1.7 h.", "phono3py and FourPhonon, phonon Boltzmann transport with three-phonon scattering and randomly sampled four-phonon processes, after a fit of force constants to given forces (8 atoms, 1,458 three-phonon q-points): 4.9 min on 16 vCPUs (AMD EPYC).", "Together these used 29 vCPU-hours."]}}